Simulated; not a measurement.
{"formula": "Nb2VRu3", "space_group": "P4/mmm", "property": "Mössbauer parameters", "of": {"nucleus": "99Ru"}, "method": {"name": "r²SCAN", "program": "dft", "known_error": "In our tests its isomer shifts missed 11 measured ones by 0.06 mm/s on average, of a range of 1.9."}, "notes": ["The parameters are for atoms at rest. Velocities are for the γ ray of 89.4 keV. The coupling is eQVzz, for the excited level's tabulated quadrupole moment Q of +231 mb (Stone, IAEA, INDC(NDS)-0833, 2021). A site's number counts its element's sites in the structure's order.", "The isomer shift is against Ru metal, from the density at the nucleus by a straight line that is fitted to the measured shifts of 11 sites. Four of those are complex ions, which we calculated in salts of our own choice. We haven't compared this nucleus's calculated couplings with measured ones."], "values": {"sites": {"Ru1": {"isomer_shift_mm_per_s": 0.08, "quadrupole_coupling_mm_per_s": 0.58, "Vzz_1e21_V_per_m2": 7.54, "asymmetry": 0, "Vzz_axis": "along c"}, "Ru2": {"isomer_shift_mm_per_s": 0.07, "quadrupole_coupling_mm_per_s": -0.13, "Vzz_1e21_V_per_m2": -1.65, "asymmetry": 0, "Vzz_axis": "along c"}}, "mean_isomer_shift_mm_per_s": 0.07}, "structure": {"cell": {"a": 2.972, "c": 10.164}, "sites": [["Nb", "2g", 0, 0, 0.3268], ["V", "1a", 0, 0, 0], ["Ru", "1d", 0.5, 0.5, 0.5], ["Ru", "2h", 0.5, 0.5, 0.1419]], "relaxed_in": "r²SCAN", "starting_structure": "a calculated one from the Alexandria database"}, "ground_state": {"method": "r²SCAN", "program": "dft", "energy_above_hull_meV_per_atom": 57, "magnetic_order": "none"}, "notes_on_the_results": {"notes": ["At Ru2, a coarser mesh of k-points changes the quadrupole coupling by 0.01 mm/s.", "By Löwdin's projections, Ru1's d orbitals hold 7.32 electrons, and dxy + dx²−y² − (dxz + dyz)/2 − dz² is −0.02, with z along the axis of Vzz; Ru2's d orbitals hold 7.32 electrons, and dxy + dx²−y² − (dxz + dyz)/2 − dz² is −0.05, with z along the axis of Vzz. These counts move charge from anions to cations, so they compare only between sites with like neighbours, and to about 0.03 electron. A positive imbalance makes Vzz more positive, but uneven p orbitals, which aren't counted, often outweigh it."]}, "run_times": {"this_property": ["r²SCAN single point with electric field gradients (6 atoms, 4,410 k-points): 13 s on 16 vCPUs (AMD EPYC).", "r²SCAN single point with electric field gradients (6 atoms, 2,048 k-points): 56 s on 4 vCPUs (Intel Xeon).", "r²SCAN single point (6 atoms, 972 k-points): 16 s on 4 vCPUs (Intel Xeon).", "Together these used 8.3 vCPU-minutes."]}}